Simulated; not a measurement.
{"series": "O going under Rh(211)", "what_changes": "the coverage", "about": "These values are gathered from the members' own records, and the series may have further members that aren't given here. A pair of members is compared in the methods that have both. The methods disagree on it if two put it in opposite orders, each by more than any stated margin, and it's otherwise too close to tell if one is within that margin. Signs are counted likewise. A percentage is null where the mean size is within the margin. Agreement between methods doesn't show that they're right.", "quantities": [{"quantity": "the shallow state's energy over that on the face, in eV", "methods_and_checks": ["Plane-wave PAW DFT in VASP 6.6.1, with its usual datasets at 450 eV. rev-vdW-DF2 made the structures, from the proposals of the learned potential PET-MAD. RPBE, BEEF-vdW and r²SCAN+rVV10 are single points on those, with all lengths scaled to each one's own lattice. The face is an ideal one, in a small cell with no other defect, and energies are electronic unless they say otherwise. The shallow zone is the first 2 to 3 Å under the face, and the deep one the next as many. The values are for one atom going under, while any others stay on the face. Our check against measurements, mostly quoted ones, had only lone atoms in pure metals, with no halogen and only two on a lattice site. It added the interstitials' zero-point energies. For the deepest H's energy against the enthalpy of solution in the bulk, in 14 cases (H), rev-vdW-DF2 was off by a mean 0.11 eV (24% of their mean size), and by 21% in the changes between them, which met our mark. The first figure is 42% in RPBE, 52% in BEEF-vdW and 23% in r²SCAN+rVV10. For the face's state against the deepest, beside the enthalpy of segregation, in 15 cases (C, S, Si and H), rev-vdW-DF2 was off by a mean 0.29 eV (23% of their mean size), and by 56% in the changes between them, which missed our mark. The first figure is 25% in RPBE, 25% in BEEF-vdW and 30% in r²SCAN+rVV10. Those on a lattice site were off by 0.70 eV (50%) and 0.75 eV (79%), against measurements that we had marked beforehand as weak. For the barriers against measured ones, most of which are of diffusion in the bulk and were set beside the inner hop's, in 15 cases (C, H, N and O), rev-vdW-DF2 was off by a mean 0.24 eV (18% of their mean size), and by 34% in the changes between them, which missed our mark. The first figure is 17% in RPBE, 19% in BEEF-vdW and 19% in r²SCAN+rVV10."], "members": [{"member": "1.4 on each nm²", "rev-vdW-DF2": 2.43, "RPBE": 2.48, "BEEF-vdW": 2.25, "r²SCAN+rVV10": 2.37}, {"member": "5.6 on each nm²", "note": "The deep state has a close rival in its zone, which is 0.02 eV lower in rev-vdW-DF2 on the structures' mesh.", "rev-vdW-DF2": 1.99, "RPBE": 1.97, "BEEF-vdW": 1.91, "r²SCAN+rVV10": 1.98}, {"member": "9.9 on each nm²", "note": "The shallow state isn't the lowest that was found. A structure with a further guest on another site lies 0.19 eV lower, in rev-vdW-DF2 on the structures' mesh, and such structures weren't sought for themselves. The top before the shallow state is mainly a motion of other atoms than the one that goes in, so its prefactors are rough. The top before the deep state has a whole plane of the film shifted sideways by 0.4 Å, so its energy may depend on the slab's size. The top before the deep state may be too high, as another route couldn't be settled in DFT. The search hadn't ended after 78 DFT calculations.", "rev-vdW-DF2": 1.34, "RPBE": 1.37, "BEEF-vdW": 1.17, "r²SCAN+rVV10": 1.18}, {"member": "15.5 on each nm²", "note": "The shallow state has a whole plane of the film shifted sideways by 0.4 Å, so its energy may depend on the slab's size. The top before the shallow state has a whole plane of the film shifted sideways by 0.5 Å, so its energy may depend on the slab's size. The top before the deep state has a whole plane of the film shifted sideways by 0.4 Å, so its energy may depend on the slab's size. The top before the deep state isn't on PET-MAD's lowest route, which gave none in DFT, so it may be too high. The search hadn't ended after 85 DFT calculations. The top before the deep state may be too high, as another route couldn't be settled in DFT. The search hadn't ended after 103 DFT calculations. The top before the deep state is mainly a motion of other atoms than the one that goes in, so its prefactors are rough.", "rev-vdW-DF2": -0.03, "RPBE": -0.2, "BEEF-vdW": -0.39, "r²SCAN+rVV10": -0.24}], "agreement": {"margin": 0.05, "all methods": {"on_each_member's_sign": {"agree": 3, "disagree": 0, "too_close_to_tell": 1}, "on_each_pair's_order": {"agree": 6, "disagree": 0}}, "RPBE against rev-vdW-DF2": {"on_each_member's_sign": {"agree": 3, "disagree": 0, "too_close_to_tell": 1}, "on_each_pair's_order": {"agree": 6, "disagree": 0}, "mean_difference": -0.0275, "mean_absolute_difference_as_percent_of_the_mean_size": 4.7, "mean_absolute_difference_in_changes_between_members_as_percent_of_their_mean_size": 8.8}, "BEEF-vdW against rev-vdW-DF2": {"on_each_member's_sign": {"agree": 3, "disagree": 0, "too_close_to_tell": 1}, "on_each_pair's_order": {"agree": 6, "disagree": 0}, "mean_difference": -0.198, "mean_absolute_difference_as_percent_of_the_mean_size": 13.6, "mean_absolute_difference_in_changes_between_members_as_percent_of_their_mean_size": 10.6}, "r²SCAN+rVV10 against rev-vdW-DF2": {"on_each_member's_sign": {"agree": 3, "disagree": 0, "too_close_to_tell": 1}, "on_each_pair's_order": {"agree": 6, "disagree": 0}, "mean_difference": -0.11, "mean_absolute_difference_as_percent_of_the_mean_size": 7.6, "mean_absolute_difference_in_changes_between_members_as_percent_of_their_mean_size": 8.7}}}, {"quantity": "the deep state's energy over that on the face, in eV", "methods_and_checks": ["Plane-wave PAW DFT in VASP 6.6.1, with its usual datasets at 450 eV. rev-vdW-DF2 made the structures, from the proposals of the learned potential PET-MAD. RPBE, BEEF-vdW and r²SCAN+rVV10 are single points on those, with all lengths scaled to each one's own lattice. The face is an ideal one, in a small cell with no other defect, and energies are electronic unless they say otherwise. The shallow zone is the first 2 to 3 Å under the face, and the deep one the next as many. The values are for one atom going under, while any others stay on the face. Our check against measurements, mostly quoted ones, had only lone atoms in pure metals, with no halogen and only two on a lattice site. It added the interstitials' zero-point energies. For the deepest H's energy against the enthalpy of solution in the bulk, in 14 cases (H), rev-vdW-DF2 was off by a mean 0.11 eV (24% of their mean size), and by 21% in the changes between them, which met our mark. The first figure is 42% in RPBE, 52% in BEEF-vdW and 23% in r²SCAN+rVV10. For the face's state against the deepest, beside the enthalpy of segregation, in 15 cases (C, S, Si and H), rev-vdW-DF2 was off by a mean 0.29 eV (23% of their mean size), and by 56% in the changes between them, which missed our mark. The first figure is 25% in RPBE, 25% in BEEF-vdW and 30% in r²SCAN+rVV10. Those on a lattice site were off by 0.70 eV (50%) and 0.75 eV (79%), against measurements that we had marked beforehand as weak. For the barriers against measured ones, most of which are of diffusion in the bulk and were set beside the inner hop's, in 15 cases (C, H, N and O), rev-vdW-DF2 was off by a mean 0.24 eV (18% of their mean size), and by 34% in the changes between them, which missed our mark. The first figure is 17% in RPBE, 19% in BEEF-vdW and 19% in r²SCAN+rVV10."], "members": [{"member": "1.4 on each nm²", "rev-vdW-DF2": 3.35, "RPBE": 3.4, "BEEF-vdW": 3.18, "r²SCAN+rVV10": 3.3}, {"member": "5.6 on each nm²", "note": "The deep state has a close rival in its zone, which is 0.02 eV lower in rev-vdW-DF2 on the structures' mesh.", "rev-vdW-DF2": 2.81, "RPBE": 2.75, "BEEF-vdW": 2.66, "r²SCAN+rVV10": 2.77}, {"member": "9.9 on each nm²", "note": "The shallow state isn't the lowest that was found. A structure with a further guest on another site lies 0.19 eV lower, in rev-vdW-DF2 on the structures' mesh, and such structures weren't sought for themselves. The top before the shallow state is mainly a motion of other atoms than the one that goes in, so its prefactors are rough. The top before the deep state has a whole plane of the film shifted sideways by 0.4 Å, so its energy may depend on the slab's size. The top before the deep state may be too high, as another route couldn't be settled in DFT. The search hadn't ended after 78 DFT calculations.", "rev-vdW-DF2": 2.01, "RPBE": 1.96, "BEEF-vdW": 1.83, "r²SCAN+rVV10": 1.92}, {"member": "15.5 on each nm²", "note": "The shallow state has a whole plane of the film shifted sideways by 0.4 Å, so its energy may depend on the slab's size. The top before the shallow state has a whole plane of the film shifted sideways by 0.5 Å, so its energy may depend on the slab's size. The top before the deep state has a whole plane of the film shifted sideways by 0.4 Å, so its energy may depend on the slab's size. The top before the deep state isn't on PET-MAD's lowest route, which gave none in DFT, so it may be too high. The search hadn't ended after 85 DFT calculations. The top before the deep state may be too high, as another route couldn't be settled in DFT. The search hadn't ended after 103 DFT calculations. The top before the deep state is mainly a motion of other atoms than the one that goes in, so its prefactors are rough.", "rev-vdW-DF2": 1.19, "RPBE": 1.16, "BEEF-vdW": 1.04, "r²SCAN+rVV10": 1.09}], "agreement": {"margin": 0.05, "all methods": {"on_each_member's_sign": {"agree": 4, "disagree": 0}, "on_each_pair's_order": {"agree": 6, "disagree": 0}}, "RPBE against rev-vdW-DF2": {"on_each_member's_sign": {"agree": 4, "disagree": 0}, "on_each_pair's_order": {"agree": 6, "disagree": 0}, "mean_difference": -0.0225, "mean_absolute_difference_as_percent_of_the_mean_size": 2.0, "mean_absolute_difference_in_changes_between_members_as_percent_of_their_mean_size": 4.8}, "BEEF-vdW against rev-vdW-DF2": {"on_each_member's_sign": {"agree": 4, "disagree": 0}, "on_each_pair's_order": {"agree": 6, "disagree": 0}, "mean_difference": -0.162, "mean_absolute_difference_as_percent_of_the_mean_size": 6.9, "mean_absolute_difference_in_changes_between_members_as_percent_of_their_mean_size": 1.5}, "r²SCAN+rVV10 against rev-vdW-DF2": {"on_each_member's_sign": {"agree": 4, "disagree": 0}, "on_each_pair's_order": {"agree": 6, "disagree": 0}, "mean_difference": -0.07, "mean_absolute_difference_as_percent_of_the_mean_size": 3.0, "mean_absolute_difference_in_changes_between_members_as_percent_of_their_mean_size": 3.0}}}, {"quantity": "the barrier from the face to the shallow state, in eV", "methods_and_checks": ["Plane-wave PAW DFT in VASP 6.6.1, with its usual datasets at 450 eV. rev-vdW-DF2 made the structures, from the proposals of the learned potential PET-MAD. RPBE, BEEF-vdW and r²SCAN+rVV10 are single points on those, with all lengths scaled to each one's own lattice. The face is an ideal one, in a small cell with no other defect, and energies are electronic unless they say otherwise. The shallow zone is the first 2 to 3 Å under the face, and the deep one the next as many. The values are for one atom going under, while any others stay on the face. Our check against measurements, mostly quoted ones, had only lone atoms in pure metals, with no halogen and only two on a lattice site. It added the interstitials' zero-point energies. For the deepest H's energy against the enthalpy of solution in the bulk, in 14 cases (H), rev-vdW-DF2 was off by a mean 0.11 eV (24% of their mean size), and by 21% in the changes between them, which met our mark. The first figure is 42% in RPBE, 52% in BEEF-vdW and 23% in r²SCAN+rVV10. For the face's state against the deepest, beside the enthalpy of segregation, in 15 cases (C, S, Si and H), rev-vdW-DF2 was off by a mean 0.29 eV (23% of their mean size), and by 56% in the changes between them, which missed our mark. The first figure is 25% in RPBE, 25% in BEEF-vdW and 30% in r²SCAN+rVV10. Those on a lattice site were off by 0.70 eV (50%) and 0.75 eV (79%), against measurements that we had marked beforehand as weak. For the barriers against measured ones, most of which are of diffusion in the bulk and were set beside the inner hop's, in 15 cases (C, H, N and O), rev-vdW-DF2 was off by a mean 0.24 eV (18% of their mean size), and by 34% in the changes between them, which missed our mark. The first figure is 17% in RPBE, 19% in BEEF-vdW and 19% in r²SCAN+rVV10."], "members": [{"member": "5.6 on each nm²", "note": "The deep state has a close rival in its zone, which is 0.02 eV lower in rev-vdW-DF2 on the structures' mesh.", "rev-vdW-DF2": 2.44, "RPBE": 2.38, "BEEF-vdW": 2.29, "r²SCAN+rVV10": 2.46}, {"member": "9.9 on each nm²", "note": "The shallow state isn't the lowest that was found. A structure with a further guest on another site lies 0.19 eV lower, in rev-vdW-DF2 on the structures' mesh, and such structures weren't sought for themselves. The top before the shallow state is mainly a motion of other atoms than the one that goes in, so its prefactors are rough. The top before the deep state has a whole plane of the film shifted sideways by 0.4 Å, so its energy may depend on the slab's size. The top before the deep state may be too high, as another route couldn't be settled in DFT. The search hadn't ended after 78 DFT calculations.", "rev-vdW-DF2": 1.35, "RPBE": 1.38, "BEEF-vdW": 1.18, "r²SCAN+rVV10": 1.19}], "agreement": {"margin": 0.05, "all methods": {"on_each_member's_sign": {"agree": 2, "disagree": 0}, "on_each_pair's_order": {"agree": 1, "disagree": 0}}, "RPBE against rev-vdW-DF2": {"on_each_member's_sign": {"agree": 2, "disagree": 0}, "on_each_pair's_order": {"agree": 1, "disagree": 0}, "mean_difference": -0.015, "mean_absolute_difference_as_percent_of_the_mean_size": 2.4, "mean_absolute_difference_in_changes_between_members_as_percent_of_their_mean_size": 8.3}, "BEEF-vdW against rev-vdW-DF2": {"on_each_member's_sign": {"agree": 2, "disagree": 0}, "on_each_pair's_order": {"agree": 1, "disagree": 0}, "mean_difference": -0.16, "mean_absolute_difference_as_percent_of_the_mean_size": 8.4, "mean_absolute_difference_in_changes_between_members_as_percent_of_their_mean_size": 1.8}, "r²SCAN+rVV10 against rev-vdW-DF2": {"on_each_member's_sign": {"agree": 2, "disagree": 0}, "on_each_pair's_order": {"agree": 1, "disagree": 0}, "mean_difference": -0.07, "mean_absolute_difference_as_percent_of_the_mean_size": 4.7, "mean_absolute_difference_in_changes_between_members_as_percent_of_their_mean_size": 16.5}}}, {"quantity": "the barrier from the shallow state to the deep state, in eV", "methods_and_checks": ["Plane-wave PAW DFT in VASP 6.6.1, with its usual datasets at 450 eV. rev-vdW-DF2 made the structures, from the proposals of the learned potential PET-MAD. RPBE, BEEF-vdW and r²SCAN+rVV10 are single points on those, with all lengths scaled to each one's own lattice. The face is an ideal one, in a small cell with no other defect, and energies are electronic unless they say otherwise. The shallow zone is the first 2 to 3 Å under the face, and the deep one the next as many. The values are for one atom going under, while any others stay on the face. Our check against measurements, mostly quoted ones, had only lone atoms in pure metals, with no halogen and only two on a lattice site. It added the interstitials' zero-point energies. For the deepest H's energy against the enthalpy of solution in the bulk, in 14 cases (H), rev-vdW-DF2 was off by a mean 0.11 eV (24% of their mean size), and by 21% in the changes between them, which met our mark. The first figure is 42% in RPBE, 52% in BEEF-vdW and 23% in r²SCAN+rVV10. For the face's state against the deepest, beside the enthalpy of segregation, in 15 cases (C, S, Si and H), rev-vdW-DF2 was off by a mean 0.29 eV (23% of their mean size), and by 56% in the changes between them, which missed our mark. The first figure is 25% in RPBE, 25% in BEEF-vdW and 30% in r²SCAN+rVV10. Those on a lattice site were off by 0.70 eV (50%) and 0.75 eV (79%), against measurements that we had marked beforehand as weak. For the barriers against measured ones, most of which are of diffusion in the bulk and were set beside the inner hop's, in 15 cases (C, H, N and O), rev-vdW-DF2 was off by a mean 0.24 eV (18% of their mean size), and by 34% in the changes between them, which missed our mark. The first figure is 17% in RPBE, 19% in BEEF-vdW and 19% in r²SCAN+rVV10."], "members": [{"member": "5.6 on each nm²", "note": "The deep state has a close rival in its zone, which is 0.02 eV lower in rev-vdW-DF2 on the structures' mesh.", "rev-vdW-DF2": 1.97, "RPBE": 1.81, "BEEF-vdW": 1.74, "r²SCAN+rVV10": 1.99}, {"member": "15.5 on each nm²", "note": "The shallow state has a whole plane of the film shifted sideways by 0.4 Å, so its energy may depend on the slab's size. The top before the shallow state has a whole plane of the film shifted sideways by 0.5 Å, so its energy may depend on the slab's size. The top before the deep state has a whole plane of the film shifted sideways by 0.4 Å, so its energy may depend on the slab's size. The top before the deep state isn't on PET-MAD's lowest route, which gave none in DFT, so it may be too high. The search hadn't ended after 85 DFT calculations. The top before the deep state may be too high, as another route couldn't be settled in DFT. The search hadn't ended after 103 DFT calculations. The top before the deep state is mainly a motion of other atoms than the one that goes in, so its prefactors are rough.", "rev-vdW-DF2": 2.27, "RPBE": 2.45, "BEEF-vdW": 2.4, "r²SCAN+rVV10": 2.42}], "agreement": {"margin": 0.05, "all methods": {"on_each_member's_sign": {"agree": 2, "disagree": 0}, "on_each_pair's_order": {"agree": 1, "disagree": 0}}, "RPBE against rev-vdW-DF2": {"on_each_member's_sign": {"agree": 2, "disagree": 0}, "on_each_pair's_order": {"agree": 1, "disagree": 0}, "mean_difference": 0.01, "mean_absolute_difference_as_percent_of_the_mean_size": 8.0, "mean_absolute_difference_in_changes_between_members_as_percent_of_their_mean_size": 113.3}, "BEEF-vdW against rev-vdW-DF2": {"on_each_member's_sign": {"agree": 2, "disagree": 0}, "on_each_pair's_order": {"agree": 1, "disagree": 0}, "mean_difference": -0.05, "mean_absolute_difference_as_percent_of_the_mean_size": 8.5, "mean_absolute_difference_in_changes_between_members_as_percent_of_their_mean_size": 120.0}, "r²SCAN+rVV10 against rev-vdW-DF2": {"on_each_member's_sign": {"agree": 2, "disagree": 0}, "on_each_pair's_order": {"agree": 1, "disagree": 0}, "mean_difference": 0.085, "mean_absolute_difference_as_percent_of_the_mean_size": 4.0, "mean_absolute_difference_in_changes_between_members_as_percent_of_their_mean_size": 43.3}}}]}